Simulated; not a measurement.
{"formula": "Zr8C4ON3", "space_group": "R-3m", "property": "Bader charges", "method": {"name": "r²SCAN, with Bader's analysis of the density", "program": "our DFT code", "known_error": "In our tests on over 100 crystals, our DFT code's and VASP's mean charges of an element differed by 0.01 e in the median, and by about 0.3 e at most, in perchlorates, where our DFT code's match a calculation with all the electrons."}, "notes": ["A Bader charge is not an oxidation state: in a salt it's usually smaller, and in an alloy it also counts how the atoms share the space.", "Our own script averages the atoms' charges, and gives any maximum of the density on a bond between two like atoms of a non-metal or metalloid to those atoms.", "Electrons between the atoms, as in an electride, count as an atom's unless the density has a maximum there."], "values": {"mean_charges_e": {"Zr": 1.99, "C": -2.17, "O": -1.5, "N": -1.92}, "mean_basin_volumes_Å3": {"Zr": 11.6, "C": 14.2, "O": 12.0, "N": 13.3}}, "structure": {"cell": {"a": 6.57, "c": 16.153}, "sites": [["Zr", "6c", 0, 0, 0.2509], ["Zr", "18h", 0.1638, 0.8362, 0.0806], ["C", "3a", 0, 0, 0], ["C", "9e", 0.5, 0, 0], ["O", "3b", 0, 0, 0.5], ["N", "9d", 0.5, 0, 0.5]], "relaxed_in": "r²SCAN", "starting_structure": "a calculated one from the Alexandria database"}, "ground_state": {"method": "r²SCAN", "program": "our DFT code", "energy_above_hull_meV_per_atom": 10, "magnetic_order": "none"}, "run_times": {"this_property": ["Our DFT code, r²SCAN single point with Bader charges (16 atoms, 10×10×10 k-mesh): 17 s on 16 vCPUs (AMD EPYC)."]}}